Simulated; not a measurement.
{"film": "amorphous Ga–Zn oxide (Ga:Zn = 5:1)", "defect": "an oxygen vacancy", "series": "Oxygen vacancies in amorphous Ga–Zn oxide (Ga:Zn = 5:1), from site to site", "method": "Plane-wave PAW DFT in our DFT code, at the one k-point (¼, ¼, ¼) and at the film's own fixed lattice. r²SCAN found the structures, with the middle of a smooth cutoff at 330 eV in the searches and then at 540 eV. HSE06, DD-PBE0 and HISS are single points at those structures, at 510 eV. DD-PBE0 has 1/ε∞ = 0.309 of exact exchange, by the film's calculated ε∞, and HISS is a double range-separated hybrid. An even number of electrons was relaxed without spin, and then tested for a lower magnetic state in r²SCAN, but in the hybrids only at saddles with a narrow gap. \"HSE06, relaxed\" is no single point, but has each structure converged again in HSE06. At each charge DFT relaxed starting structures about the site, and for a full shell that stayed there a learned potential proposed more. The lowest form at the site was taken, which needn't be the lowest in the cell. Where hops were searched, it then settled, step by step, into any lower minimum that it reaches with its electrons kept, either over less than 0.2 eV or, if that minimum is no hop away, by a way no higher than its lowest hop. Values are for the settled form unless they say otherwise. A vacancy lies at that O site of the perfect film which is left over when all O are matched to those by the least movement, so it can move while trapped electrons stay on some of the same metals. An ionised one often settles at another site, and its main level then includes that move. Annealing, which wasn't done, would let an ionised one find lower sites and the glass close up further about it, and so raise its levels. A formation energy has the Fermi level at the conduction edge, counts O from ½O₂ and H from ½H₂ at rest, and has Kumagai and Oba's correction for a charge's images. A level (q/q′) is the Fermi level at which those charges tie. Levels are counted from the same method's conduction edge in the perfect cell, with its atoms at rest, so a negative one is in the gap and a positive one in the band. That edge is at Γ, from a 2×2×2 mesh. Electrons that spread over more than a quarter of the atoms are the band's, and give no value. Atoms' shares and charges, lengths and harmonic wavenumbers are r²SCAN's. A free energy adds the ideal gas and three modes for each atom that comes or goes, and no other change in the film's vibrations or edges. To see whether the glass itself had relaxed, each full shell's form was undone, with any missing O put back in the best of up to 25 holes. A form one hop away wasn't, and may include such a gain. It's the end of one of the lowest few hops, and others may end lower. In, Ga and Zn count as bonded to O within 2.65, 2.35 and 2.5 Å, and to H within 2.45, 2.2 and 2.25. A bond to O is broken or made if it passes that by 0.15 Å on both sides. Coordinates are in Å from the O, the vacant site, the H or the middle of two H.", "film's_making": "The film is modelled by 8 cubic, periodic and stoichiometric cells of 174 atoms, with no surface and no hydrogen of their own. A learned potential cooled each from a melt, at 10 K/ps from 1,900 to 700 K, at no pressure. r²SCAN relaxed the cells to zero pressure, though a cube keeps a shear stress of about 1 GPa, and aged them: it put a vacancy (neutral, and +2) or a proton at each O, or a hydride beside each metal atom, relaxed, undid that and relaxed again, and kept any form that was over 0.04 eV lower with no O–O or metal–metal bond. A wider search can still find lower ones. A sputtered or ALD film isn't made so, and its structure may differ.", "known_errors": "At 34 sites r²SCAN's search was repeated with twice the effort and another seed. Of their 60 forms, 49 kept their energy within 0.05 eV. Seven came out lower, by up to 0.4 eV (about 30% of r²SCAN's gap), and four higher, by up to 0.75. Forms in five compositions were relaxed again in cells eight times as large, in r²SCAN at the lower cutoff and with no new search. Some bare vacancies then gave their electrons to the band, and fell by 0.4 to 1.5 eV (30% of r²SCAN's gap or more), so the small cell can hold forms that a film wouldn't. They were all three neutral ones whose filled level lay within 0.3 eV of the conduction edge, three of 13 from there to 0.7, and seven of nine at +1 within 0.6, but none of 13 deeper forms. With electrons kept at the defect, 39 levels moved by 0.05 eV (root mean square; 4% of that gap), and 81 formation energies by 0.06, but 20 others, in which more than five atoms move over 0.5 Å, by 0.18 (15%). At the same structures, 16 r²SCAN levels differed in VASP by 0.04 eV, and 40 formation energies by 0.07 (root mean squares; 3 and 5% of the gap). From each method's conduction edge, 29 levels lay on average 0.57 eV higher in r²SCAN than in the RPA with G₀W₀'s edge, and 0.40 higher in HSE06 (19 and 14% of G₀W₀'s gap). DD-PBE0's and HISS's differed from the RPA's by 2 and 5% of it (root mean squares), though their gaps are 17% wider. Where the ionised vacancy barely stays at its site, how far it settles depends on the search. ", "lab_check": "We found no measured thermodynamic level or formation energy of this defect in an amorphous film, so those and their trends with composition are unchecked. In crystalline ZnO, each method makes the vacancy deep, with no stable +1 charge, as is observed. Its filled level's depth there was 32% (1.0 eV) less than its absorption peak's energy in HSE06, which misses our bar of 0.8 eV, and 9 to 11% less in DD-PBE0 and HISS. With no bar set, 53 neutral vacancies' filled levels in amorphous InGaZnO₄ were compared with the mean optical depths of states in two sorts of transistor, which were put down to vacancies only by comparison with DFT. On average HSE06's were 17 and 31% too shallow, DD-PBE0's 36 and 13% too deep, and HISS's within 15%. HSE06's gap of amorphous InGaZnO₄ is 21% under measured ones, and DD-PBE0's and HISS's are 8 to 9% over.", "cell": {"atoms": "Ga60 Zn12 O102", "side_Å": 12.83, "film's_density_g/cm³": 5.2}, "site": "cell 5, site 145 (Ga3), an O that was chosen at random, apart from its cell's others", "that_O_in_the_perfect_film": {"its_metals_(and_how_many_O_each_has)": "Ga at 1.84 Å (4 O), Ga at 1.98 Å (5 O), Ga at 2.00 Å (5 O)", "Bader_charge_e": -1.32, "electron's_potential_energy_over_the_mean_at_O_eV": -0.05, "atoms_within_3.5_Å_xyz": "O 0.00 0.00 0.00; Ga 0.94 -1.49 0.50; Ga -0.76 1.14 -1.42; Ga 0.36 1.55 1.21; O -0.22 2.51 -0.27; O -0.61 0.75 2.57; O 2.73 -0.95 0.10; O 0.04 0.39 -2.97; O 0.65 -2.40 -1.74; O 1.60 -1.09 2.37; Ga -1.80 -0.59 2.43; O -0.80 -2.21 2.20; O -2.53 0.99 -2.00; O 2.64 1.82 -1.11; Ga 1.14 -1.10 -3.00; O -2.01 -2.74 -0.33; O -3.15 -0.53 1.23; O 2.09 2.15 1.68"}, "cell's_gap_eV": {"r²SCAN": 2.24, "HSE06": 3.39, "DD-PBE0": 4.71, "HISS": 4.43, "HSE06, relaxed": 3.41}, "calculated_static_permittivity_in_the_correction": 11.0, "charges": [{"charge": "+2", "starting_structures": "28, of which 14 went to another place or bonding", "has_settled_at_another_O_site": {"its_metals_(and_how_many_O_each_has)": "Ga at 1.86 Å (5 O), Ga at 1.87 Å (5 O), Ga at 2.06 Å (5 O), Zn at 2.43 Å (5 O)", "Bader_charge_e": -1.3, "electron's_potential_energy_over_the_mean_at_O_eV": 0.07}, "from_the_chosen_site_Å": 2.54, "film's_change": {"furthest_move": "O by 2.55 Å", "move_over_0.5_Å": "4 O, 3 Ga and 1 Zn", "bonds_broken": "6 Ga–O and 2 Zn–O", "bonds_made": "7 Ga–O and 1 Zn–O"}, "atoms_within_3.5_Å_xyz": "O -0.15 0.35 -1.27; Ga -0.59 -1.45 -1.15; Ga -1.37 1.44 1.11; Zn 1.77 0.73 -1.67; O 0.20 -2.53 0.19; O -2.57 0.21 0.45; O -0.17 1.12 2.39; Ga -1.11 1.89 -1.81; O -0.97 2.79 -0.15; Ga 1.44 -1.94 1.71; O 2.94 -0.51 -0.76; O 2.34 -0.30 2.00; O 2.56 2.02 -0.31; O -0.16 -1.80 2.73; O -2.32 -1.56 -1.78; O 0.24 -2.01 -2.78; Ga 3.33 0.64 0.71", "of_which_the_images'_correction_in_r²SCAN_eV": 0.42, "a_lower_form_one_hop_away": {"hop": "the vacancy moves", "barrier_in_r²SCAN_eV": 0.73}}, {"charge": "+1", "starting_structures": "10, of which 9 gave electrons to the conduction band", "trapped_electrons": {"of_the_highest_filled_level": "Ga with 3 O has 24% (and gains 0.40 e), Ga with 4 O has 19% (and gains 0.33 e)", "closest_of_those_metals": "Ga–Ga at 2.66 Å, against 4.35 in the perfect film"}, "film's_change": {"furthest_move": "Ga by 2.00 Å", "move_over_0.5_Å": "7 Ga, 9 O and 1 Zn", "bonds_broken": "7 Ga–O and 3 Zn–O", "bonds_made": "9 Ga–O and 1 Zn–O"}, "trapped_electrons'_Kohn–Sham_level_eV": {"r²SCAN": -1.55, "HSE06": -2.29, "DD-PBE0": -3.48, "HISS": -3.01, "HSE06, relaxed": -2.23}, "of_which_the_images'_correction_in_r²SCAN_eV": 0.1}, {"charge": "0", "starting_structures": "34, of which 5 gave electrons to the conduction band", "trapped_electrons": {"of_the_highest_filled_level": "Ga with 3 O has 23% (and gains 0.79 e), Ga with 3 O has 14% (and gains 0.43 e)", "closest_of_those_metals": "Ga–Ga at 2.49 Å, against 3.18 in the perfect film"}, "film's_change": {"furthest_move": "Ga by 0.74 Å", "move_over_0.5_Å": "1 Ga and 1 O", "bonds_broken": "2 Ga–O and 2 Zn–O", "bonds_made": "1 Ga–O"}, "atoms_within_3.5_Å_xyz": "Ga 0.58 0.83 1.14; Ga 0.97 -1.43 0.19; O -0.29 2.00 -0.07; Ga -0.95 1.44 -1.65; O -0.61 0.64 2.55; O 0.58 -2.19 -1.68; O 2.84 -0.98 0.09; O -0.04 0.47 -3.02; Ga -1.82 -0.69 2.46; O 2.05 2.02 1.65; O -0.80 -2.28 2.32; O 1.79 -0.90 2.69; Ga 1.11 -1.00 -3.02; O 2.64 1.79 -1.14; O -1.99 -2.74 -0.29; O -3.14 -0.55 1.22", "trapped_electrons'_Kohn–Sham_level_eV": {"r²SCAN": -1.6, "HSE06": -2.4, "DD-PBE0": -3.58, "HISS": -3.11, "HSE06, relaxed": -2.36}}], "repeats": [{"method": "Exact exchange with RPA correlation in our DFT code, on r²SCAN's orbitals, with a screening cutoff of 200 eV and at the same k-point and structures. The program warns of so coarse a mesh, but in one InGaZnO₄ cell a 2×2×2 one moved a level and two barriers by under 0.01 eV (about 1% of a barrier). The gap and the edge are G₀W₀'s, on r²SCAN, with a 2×2×2 mesh and a screening cutoff of 100 eV, and the images' correction is r²SCAN's.", "cell's_gap_eV": 4.04}], "notes": ["At charge +2, a plain relaxation, as the O left it, took the vacancy to another site, and lower than its form at the chosen site settled, so it settled from there instead.", "At charge +1, the program warns of unconfirmed_state in r²SCAN, HSE06, DD-PBE0, HISS and relaxed HSE06."], "note_on_the_runs": "A run of rough relaxations has up to four, with the time of all and the steps of the longest.", "run_times": ["rough r²SCAN relaxations of a search, in our DFT code, 33 runs (173 to 174 atoms): 95 to 1,750 s each on 4 vCPUs (AMD EPYC, Intel Xeon).", "relaxations with a learned potential, and not DFT, 2 runs (173 atoms): 5 to 6 s each on one shared H100.", "rough r²SCAN relaxations of a search, in our DFT code, 17 runs (173 to 174 atoms): 9 to 44 s each on one H100.", "r²SCAN relaxation and single point, in our DFT code, 3 runs (173 to 174 atoms): 148 to 447 s each on 8 vCPUs (AMD EPYC, Intel Xeon).", "single points in HSE06, DD-PBE0, HISS, with the search for lower states, in our DFT code, 5 runs (173 to 174 atoms): 39 to 182 s each on one H100.", "HSE06 relaxation and single point, in our DFT code, 5 runs (173 to 174 atoms): 20 to 63 s each on one H100.", "r²SCAN relaxation and single point, in our DFT code, 3 runs (173 atoms): 13 to 26 s each on one H100.", "the molecule O₂ in each method, in our DFT code (2 atoms): 44 s on one H200.", "r²SCAN force constants by finite differences, in our DFT code (174 atoms): 444 s on 8 vCPUs (AMD EPYC 9755).", "single point with r²SCAN, then GW, in our DFT code (174 atoms): 39 s on one H100.", "single point with r²SCAN, then the RPA, in our DFT code, 2 runs (173 atoms): 93 to 95 s each on one H100.", "single points in r²SCAN, HSE06, DD-PBE0, HISS, with the search for lower states, in our DFT code (174 atoms): 126 s on one H100.", "single points in HSE06, with the search for lower states, in our DFT code (174 atoms): 47 s on one H100."]}